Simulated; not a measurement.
{"formula": "InAlSnF6", "space_group": "Cm", "property": "refractive index and optical absorption", "method": {"name": "r²SCAN+rVV10 by independent particles, moved to HSE06's gap, without excitons, local fields, phonons or spin–orbit coupling", "program": "dft", "known_error": "In our tests on 54 crystals with direct gaps over 1.2 eV, it missed the refractive index measured below the gap by 3% on average, while Abbe numbers were about a quarter too high, and absorption near the edge was often only half the measured."}, "notes": ["Local fields would lower the index and the absorption most for light polarised perpendicular to its layers. In our tests on four layered semiconductors, that index less the one within the layers was 0.2 to 0.6 too high, so a large birefringence may be half the real one, and a small one many times too small or of the wrong sign.", "The onsets rest on HSE06's gap, which is too narrow in such halides, and leave out excitons, which lower a real edge and so take back part of that error. In our tests on five, that gap lay from 1.5 eV under the measured edge of absorption to 0.3 above it.", "Coordinates of k are in the reciprocal axes of the conventional cell.", "The remaining notes are on the crystal's structure and ground state.", "The gap of a halide in r²SCAN+rVV10 is typically 25 to 35% too narrow, by our tests."], "values": {"refractive_index_at_long_wavelengths": 1.78, "electronic_permittivity": 3.16, "refractive_index_at_589_nm": 1.83, "refractive_index_at_589_nm_by_polarisation": {"at 19° from c": 1.81, "at 6° from b": 1.81, "at 18° from a": 1.87}, "birefringence_at_long_wavelengths": 0.05, "birefringence_at_589_nm": 0.06, "abbe_number": 21, "onset_of_direct_absorption_at_1_per_μm_eV": 4.43, "onset_above_band_gap_eV": 0.01, "onset_of_direct_absorption_at_10_per_μm_eV": 4.68, "direct_absorption_at_589_nm_per_μm": 0, "efficiency_of_an_ideal_solar_cell_0.5_μm_thick_by_direct_absorption_percent": 0.0}, "structure": {"cell": {"a": 9.117, "b": 6.019, "c": 4.92, "beta": 90.42}, "sites": [["In", "2a", 0, 0, 0], ["Al", "2a", 0.3351, 0, 0.4335], ["Sn", "2a", 0.6603, 0, 0.5322], ["F", "2a", 0.2013, 0, 0.6907], ["F", "2a", 0.4958, 0, 0.2008], ["F", "4b", 0.2395, 0.2162, 0.2507], ["F", "4b", 0.4477, 0.2078, 0.6101]], "relaxed_in": "r²SCAN+rVV10", "starting_structure": "a calculated one from the Alexandria database"}, "ground_state": {"method": "r²SCAN+rVV10", "program": "dft", "energy_above_hull_meV_per_atom": 93, "magnetic_order": "none"}, "notes_on_the_results": {"notes": ["Every transition is moved up by 0.66 eV, which makes the least direct gap 4.42 eV, as in HSE06. That is also its band gap.", "The transition across r²SCAN+rVV10's least direct gap, at the zone-boundary point k = (1, 0, −0.5), is allowed: its Kane energy 2|p|²/m is 1.05 eV, as a mean over polarisations.", "Some polarisation reaches 1 per μm at 4.42 eV, and at 4.60 eV all of them do, a spread of 0.19 eV. The first polarisation lies nearly perpendicular to the bc plane and the last at 8° from c, 90° apart.", "Up to 11 eV, the mean ε₂, smoothed, has 5 peaks, of which the lowest in energy and the most prominent are 3.2 at 5.1 eV, 5.0 at 6.1 eV, 4.2 at 7.0 eV and 2.2 at 9.4 eV.", "The remaining notes are on the crystal's structure and ground state.", "The crystal's relaxation began in space group P1 with 9 atoms in the primitive cell, and ended within 0.03 Å of the higher symmetry of space group Cm."]}, "run_times": {"this_property": ["HSE06 single point with band energies (9 atoms, 36 k-points, bands at 10 k-points): 20 s on 16 vCPUs (AMD EPYC).", "r²SCAN+rVV10 single point with independent-particle optics, 2 runs (9 atoms, 120 k-points): 32 s (1 k-point for the optics, 17 empty bands) and 9.3 min (29 empty bands) on 4 vCPUs (AMD EPYC).", "Together these used 45 vCPU-minutes."]}}